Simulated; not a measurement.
{"formula": "ScGaSi", "space_group": "C2/m", "property": "plasma frequency and Fermi velocity", "method": {"name": "r²SCAN", "program": "The DFT code and BoltzTraP2 26.3.1", "known_error": "In our tests on 28 metals, its plasma frequencies missed the measured ones by 13% in the median and were mostly too high, most of all in the magnets Fe and FeSn, at 1.7 and 2.6 times the measured."}, "notes": ["BoltzTraP2 interpolated the bands from 4183 irreducible k-points. The sums over the Fermi surface are at 300 K, without spin–orbit coupling. The plasma frequency is Drude's, unscreened. All electrons are taken to have one mean free path λ, which isn't calculated. Correlations that make electrons heavier are left out."], "values": {"plasma_frequency_eV": 3.33, "rms_fermi_velocity_1e5_m_per_s": 4.99, "resistivity_times_mean_free_path_1e-16_ohm_m2": 24.4, "lowest_plasma_frequency_eV": 3.05, "highest_plasma_frequency_eV": 3.78, "resistivity_times_mean_free_path_along_best_axis_1e-16_ohm_m2": 20.5, "resistivity_times_mean_free_path_along_worst_axis_1e-16_ohm_m2": 28.2}, "structure": {"cell": {"a": 10.093, "b": 3.946, "c": 6.466, "beta": 127.92}, "sites": [["Sc", "4i", 0.0726, 0, 0.3281], ["Ga", "4i", 0.3447, 0, 0.9058], ["Si", "4i", 0.3519, 0, 0.3113]], "relaxed_in": "r²SCAN", "starting_structure": "a calculated one from the Alexandria database"}, "ground_state": {"method": "r²SCAN", "program": "dft", "energy_above_hull_meV_per_atom": 47, "magnetic_order": "none"}, "notes_on_the_results": {"notes": ["The plasma frequency is 3.78 eV at 7° from the normal to the bc plane, 3.11 along b and 3.05 at 7° from c, with a root mean square of 3.33. On their own k-mesh, these sums have 0.29 states per eV and atom at the Fermi level.", "The resistivity times λ is 20.5 × 10⁻¹⁶ Ω m² at 13° from the normal to the bc plane, 25.8 along b and 28.2 at 13° from c, with a harmonic mean of 24.4."]}, "run_times": {"this_property": ["r²SCAN single point with band energies (6 atoms, 450 k-points, bands at 202 k-points): 15 s on 4 vCPUs (AMD EPYC).", "r²SCAN single point with band energies, 7 runs (6 atoms, 450 k-points): from 7 s (bands at 320 k-points) to 20 s (bands at 2,091 k-points) on 16 vCPUs (AMD EPYC), summing to 82 s.", "BoltzTraP2, band interpolation and Boltzmann transport, 3 runs (6 atoms, 4 bands): from 5 s (202 irreducible k-points) to 14 s (1,469 irreducible k-points) on 4 vCPUs (AMD EPYC), summing to 25 s.", "BoltzTraP2, band interpolation and Boltzmann transport (6 atoms, 4 bands, 4,183 irreducible k-points): 43 s on 32 vCPUs (AMD EPYC).", "Together these used 47 vCPU-minutes."]}}